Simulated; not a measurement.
{"formula": "RhPt6Zn", "space_group": "P4/mmm", "property": "optical response and colour of a metal", "method": {"name": "r²SCAN", "program": "dft", "known_error": "In our tests on 21 metals, its reflectance near 633 nm missed the measured one by 4 percentage points in the median, but by 19 to 28 in copper, TiN and AuAl₂, and in an earlier test by 38 in VN."}, "notes": ["The spectrum is that of independent particles, without local fields or spin–orbit coupling. The free electrons' damping isn't calculated, but taken as 0.1 eV. The transitions between bands are smeared by 0.1 eV, and their lifetimes, which would smooth peaks and dips, are left out.", "A reflectance is a flat surface's at normal incidence, and the colour is that of its mirror reflection in daylight. They and ε are means over polarisations. The film is free-standing and has that mean ε, and the sunlight is AM1.5G. The sphere is far smaller than the wavelength, and a value for a range is a mean over photon energy.", "These are the figures of the magnetic order that is given, and can change much with that order. The plasma energy and colour can be far off if the moments are false.", "The lowest plasmon is taken as the first energy at which ε₁ rises through zero with an ε₂ under 2, or under 5 if that zero is sharp.", "The remaining notes are on the crystal's structure and ground state.", "The magnetic orders were compared without spin–orbit coupling, which is strong on Rh, and can change which is lowest.", "r²SCAN can give a metal moments that are too large, or that the real one lacks, and can choose the wrong order."], "structure": {"cell": {"a": 3.91, "c": 7.799}, "sites": [["Rh", "1a", 0, 0, 0], ["Pt", "1c", 0.5, 0.5, 0], ["Pt", "1d", 0.5, 0.5, 0.5], ["Pt", "4i", 0, 0.5, 0.2514], ["Zn", "1b", 0, 0, 0.5]], "relaxed_in": "r²SCAN", "starting_structure": "a calculated one from the Alexandria database"}, "values": {"unscreened_plasma_energy_of_free_electrons_eV": 5.57, "least_unscreened_plasma_energy_over_polarisations_eV": 4.86, "polarisation_of_plasmon_and_onset": "across c", "lowest_plasmon_eV": null, "interband_onset_eV": null, "reflectance_percent": {"450 nm": 66, "550 nm": 71, "633 nm": 73, "650 nm": 74}, "permittivity_at_633_nm": {"ε1": -19, "ε2": 27}, "interband_ε2": {"0.5 eV": 101, "0.75 eV": 66, "1 eV": 55, "1.25 eV": 55, "1.5 eV": 45, "2 eV": 26, "3 eV": 14, "5 eV": 5.0}, "plasmonic_quality_−ε1/ε2_at_633_nm": 0.7, "colour_CIELAB": {"L*": 87, "a*": 0, "b*": 4, "C*": 4}, "sunlight_absorbed_by_an_opaque_piece_percent": 27, "daylight_through_a_10_nm_film_percent": 16, "width_of_hyperbolic_range_eV": 0.0, "absorption_of_a_small_sphere_in_water_um2_per_um3": {"400 to 700 nm": 12, "700 to 1350 nm": 2.6}, "mean_interband_ε2_from_800_to_2500_nm": 61}, "ground_state": {"method": "r²SCAN", "program": "dft", "energy_above_hull_meV_per_atom": 14, "magnetic_order": "ferromagnetic"}, "notes_on_the_results": {"notes": ["The free electrons' plasma energy is 5.57 eV (5.9 across c and 4.9 along c). The plasmon is given for light polarised across c, where the crystal conducts best. That polarisation's ε₁ first rises through zero at 6.14 eV, but with an ε₂ of 3.9 that is too damped to count as a plasmon. With such a loss a zero counts only if its width is under a fifth of its energy, and this one's width is 2.45 eV. That polarisation has no plasmon up to 24 eV.", "For light polarised across c, the ε₂ of the transitions between bands is already over 1 at 0.3 eV, the lowest energy that is looked at, so no onset is given.", "At 633 nm, depending on the polarisation, it reflects 74% across c and 72% along c, a contrast of 2 points.", "The absorption of a small sphere of it in water has no strong, clear peak between 0.5 and 5 eV, but rises to 104 μm² per μm³ by 5 eV. The sphere's plasmon needs ε₁ near −3.5 and a small ε₂.", "From 6.15 eV to 6.23 eV, ε₁ is negative for one polarisation and positive for another. But to count as hyperbolic it has to be larger in size than ε₂ in both, and no such range is 0.05 eV wide. Within that stretch it comes nearest at 6.19 eV, where ε is 0.15 + 3.9i across c and −0.17 + 3.6i along c."]}, "run_times": {"this_property": ["r²SCAN single point with independent-particle optics (8 atoms, 784 k-points, 196-point k-mesh for the optics, 144 bands, k·p interpolation between the k-points, spin-polarised): 66 s on 4 vCPUs (AMD EPYC)."]}}